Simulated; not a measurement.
{"formula": "CuC2N3", "space_group": "Cmcm", "property": "point defect", "of": {"defect": "Cu vacancy"}, "method": {"name": "HSE06 supercell at one k-point, with the atoms held where r²SCAN+rVV10 left them after a search in PBEsol, and corrected for its size", "program": "VASP 6.6.1, with our DFT code for the band gap and the permittivities, and pydefect 0.10.1 for the correction", "known_error": "This sort of defect wasn't checked systematically, but donors' levels deeper than 0.1 eV were 0.3 eV from measured ones on average, and anion vacancies' 0.5 eV; it binds localised holes less deeply than our study in r²SCAN, by up to 2 eV in the widest gaps."}, "notes": ["Charges from +3 to −1 were calculated, in a supercell of 108 atoms whose images lie 10.1 Å apart. There, at one mean-value k-point, away from Γ, VASP relaxed 15 defect structures with PBEsol, and then, with r²SCAN+rVV10, the best at each charge that the defect held. A relaxation stops, often at its first step in the second functional, once it is predicted to gain under 4 meV more in the first or 8 meV in the second, and that gain is counted. One that runs out of steps may have up to 50 meV left. The size correction (after Kumagai and Oba) uses a static permittivity of 4.1 to 8.4 by axis.", "The remaining notes are on the crystal's structure and ground state.", "The gap in r²SCAN+rVV10 is typically 20 to 30% too narrow, by our tests."], "caution": "Some of these results are doubtful; see the notes after them.", "values": {"host_band_gap_eV": 3.4, "stable_charges": [0, -1], "further_charges_may_be_stable": true, "transition_levels": [{"charges": "0/-1", "above_valence_band_eV": 1.16, "below_conduction_band_eV": 2.24}]}, "structure": {"cell": {"a": 3.37, "b": 5.791, "c": 15.611}, "sites": [["Cu", "4a", 0, 0, 0], ["C", "8f", 0, 0.1842, 0.1767], ["N", "4c", 0, 0.2846, 0.25], ["N", "8f", 0, 0.1197, 0.1059]], "relaxed_in": "r²SCAN+rVV10", "starting_structure": "a calculated one from the Materials Cloud three-dimensional crystals database, as copied in the data set Massive Atomic Diversity"}, "ground_state": {"method": "r²SCAN+rVV10", "program": "our DFT code", "energy_above_hull_meV_per_atom": 346, "magnetic_order": "none"}, "notes_on_the_results": {"notes": ["VASP then ran HSE06 on four of the defect's structures and on the perfect cell, with the atoms held. Those are the states that were stable in r²SCAN or might become so, and the hybrid hasn't tested any other charge. The valence-band top is the perfect cell's highest level, moved by r²SCAN's step from its k-point to the true top, and the gap of 3.4 eV is HSE06's by our DFT code.", "The study in r²SCAN has these doubts. At a charge of +1 the second hole comes out 1.05 eV less deep than the first, but from plain r²SCAN, which tends to spread such carriers. So that charge may well lie lower, and its energy and levels aren't settled. The hybrid ran only on its structures, so a level beside a charge of +1 isn't settled here either.", "As the Fermi level rises through the gap, the defect's charge goes from 0 to −1. (0/−1) lies 1.16 eV above the valence-band top and 2.24 eV below the conduction-band bottom. No positive state was found to be stable in the gap (though the crossing (+1/0) lies only 0.04 eV inside the valence band).", "Counting from the valence-band top, the study from r²SCAN+rVV10's energies, in the same gap, has (+1/0) unsettled at 0.34 eV; (0/−1) at 1.39 eV. That study's energy at a charge of 0 isn't plain r²SCAN's, whose self-interaction tends to spread a carrier. The trapped hole's energy is taken from its orbital, as calculated in the same structure without that carrier. Not all of that study's levels are settled.", "At a charge of −1, its 2 nearest N (at first 1.79 Å away) move about 0.05 Å outwards. At a charge of 0, with one unpaired electron and 55% of the atoms' spin on one Cu, its 2 nearest N (at first 1.79 Å away) move about 0.15 Å outwards.", "At a charge of +1, HSE06 leaves a force of 0.8 eV/Å, net of any in the perfect cell, on an atom of a localised state that misses being stable by 0.04 eV, so that state might gain up to some tenths of an eV by relaxing. With self-interaction taken out, the study in r²SCAN traps a hole 1.39 eV from the valence-band top, at a charge of 0. Methods can differ by half an eV or more on such a carrier, even on one structure.", "HSE06 often makes so wide a gap too narrow, by a few tenths of an eV or, in the widest, by over 2 eV, so levels may lie further from one edge or both than is given, and one just inside the true gap may be missed."]}, "run_times": {"this_property": ["Our DFT code, r²SCAN single point, 2 runs (12 atoms): 7 s (288 k-points) and 9 s (60 k-points) on 4 vCPUs.", "Our DFT code, r²SCAN single point with band energies, 3 runs (12 atoms): from 5 s (60 k-points, bands at 12 k-points) to 13 s (60 k-points, bands at 106 k-points) on 4 vCPUs (Intel Xeon 6975P-C), summing to 28 s.", "Our DFT code, HSE06 single point with band energies (12 atoms, 60 k-points, bands at 2 k-points): 10 min on 16 vCPUs (AMD EPYC).", "Our DFT code, r²SCAN DFPT Γ-point phonons, permittivity and Born charges with their ground state (12 atoms, 128 k-points, further k-points of its own for the field's response): 2.3 min on 4 vCPUs (Intel Xeon Platinum 8488C).", "pydefect, finite-size charge corrections, 23 runs: 2 to 6 s each on 4 vCPUs, summing to 69 s.", "Its runs, timed or not, include those on the perfect crystal, and the semilocal search for the defect's structures."]}}